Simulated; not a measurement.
{"formula": "Rh4Sn3Si", "space_group": "Pm", "property": "Bader charges", "method": {"name": "r²SCAN, with Bader's analysis of the density", "program": "our DFT code", "known_error": "In our tests on over 100 crystals, our DFT code's and VASP's mean charges of an element differed by 0.01 e in the median, and by about 0.3 e at most, in perchlorates, where our DFT code's match a calculation with all the electrons."}, "notes": ["Sites are numbered by element in the order of the structure's list, and are given only where an element's atoms differ by 0.05 e or more.", "A Bader charge is not an oxidation state: in a salt it's usually smaller, and in an alloy it also counts how the atoms share the space.", "Our own script averages the atoms' charges, and gives any maximum of the density on a bond between two like atoms of a non-metal or metalloid to those atoms.", "Electrons between the atoms, as in an electride, count as an atom's unless the density has a maximum there.", "The values leave out spin–orbit coupling."], "values": {"mean_charges_e": {"Rh": -0.7, "Sn": 0.69, "Si": 0.72}, "charges_of_unlike_sites_e": {"Rh1": -0.73, "Rh2": -0.64, "Rh3": -0.71, "Rh4": -0.71, "Sn1": 0.7, "Sn2": 0.77, "Sn3": 0.6}, "mean_basin_volumes_Å3": {"Rh": 18.6, "Sn": 17.9, "Si": 12.9}}, "structure": {"cell": {"a": 5.804, "b": 3.718, "c": 6.532, "beta": 90.37}, "sites": [["Rh", "1a", 0, 0, 0], ["Rh", "1a", 0.4681, 0, 0.9427], ["Rh", "1b", 0.0044, 0.5, 0.4767], ["Rh", "1b", 0.4778, 0.5, 0.5547], ["Sn", "1a", 0.284, 0, 0.32], ["Sn", "1a", 0.7768, 0, 0.6552], ["Sn", "1b", 0.7035, 0.5, 0.1631], ["Si", "1b", 0.2018, 0.5, 0.8294]], "relaxed_in": "r²SCAN", "starting_structure": "a calculated one from the Open Quantum Materials Database"}, "ground_state": {"method": "r²SCAN", "program": "our DFT code", "energy_above_hull_meV_per_atom": 77, "magnetic_order": "none"}, "run_times": {"this_property": ["Our DFT code, r²SCAN single point with Bader charges (8 atoms, 616 k-points): 25 s on 16 vCPUs (AMD EPYC)."]}}